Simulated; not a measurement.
{"formula": "EuCr2As2", "space_group": "I4/mmm", "property": "electric field gradients and quadrupole couplings", "method": {"name": "r²SCAN", "program": "dft", "known_error": "In our tests on 74 crystals, none a known magnet or with a U, 83 quadrupole couplings lay typically 10% from the measured ones, but small ones can be far off, and in four salts with nearly degenerate d orbitals Fe's Mössbauer splittings were mostly 1.6 to 3 times too large."}, "notes": ["The gradients are for atoms at rest. Vzz is the tensor's principal value of largest size. A coupling is the size of eQVzz/h, for the isotope's tabulated quadrupole moment Q (Stone, IAEA, INDC(NDS)-0833, 2021).", "Spin–orbit coupling is left out, which can move the gradients at and beside Eu. In our tests it moved some heavy elements' by next to nothing, and Bi's in Bi₂Se₃ by over half.", "We haven't compared a gradient at Eu with measurement, so the known error doesn't cover it.", "The gradients are those of the magnetic state, whose order, uneven filling of the orbitals or slight distortion can give a site a gradient or an asymmetry that the structure's symmetry forbids. Where it makes a site's atoms differ, the largest is given. An NQR line leaves out the hyperfine field of that order, which would split it.", "The remaining notes are on the crystal's structure and ground state.", "r²SCAN puts Eu's filled 4f levels too high, which narrows the gap of a compound of divalent Eu or closes it, and its volume can be 5% too small.", "r²SCAN can give a metal moments that are too large, or that the real one lacks, and can choose the wrong order.", "r²SCAN's large moments on Cr made several metals' volumes over 5% too large in our tests."], "caution": "Some of these results are doubtful; see the notes after them.", "values": {"sites": {"Eu": {"Vzz_1e21_V_per_m2": -2.87, "asymmetry": 0.2, "isotope": "151Eu", "quadrupole_coupling_size_MHz": 62.8, "highest_NQR_line_MHz": 18.7}, "Cr": {"Vzz_1e21_V_per_m2": 2.16, "asymmetry": 0.26, "isotope": "53Cr", "quadrupole_coupling_size_MHz": 7.84, "highest_NQR_line_MHz": 3.96}, "As": {"Vzz_1e21_V_per_m2": 8.36, "asymmetry": 0.28, "Vzz_axis": "along c", "isotope": "75As", "quadrupole_coupling_size_MHz": 62.8, "highest_NQR_line_MHz": 31.8}}}, "structure": {"cell": {"a": 4.045, "c": 12.203}, "sites": [["Eu", "2a", 0, 0, 0], ["Cr", "4d", 0, 0.5, 0.25], ["As", "4e", 0, 0, 0.3728]], "relaxed_in": "r²SCAN", "starting_structure": "a calculated one from the Materials Project"}, "ground_state": {"method": "r²SCAN", "program": "dft", "energy_above_hull_meV_per_atom": 0, "magnetic_order": "antiferromagnetic"}, "notes_on_the_results": {"notes": ["By Löwdin's projections, As's p orbital along the axis of Vzz holds 1.22 electrons, and the two across it 1.34 each on average. These counts move charge from anions to cations, so they compare only between sites with like neighbours, and to about 0.03 electron. In our tests an imbalance of under 0.2 electron followed the gradient poorly.", "At Eu and Cr, a coarser mesh of k-points may change the gradient by up to a quarter, or by 0.04 × 10²¹ V/m² where it is small.", "The remaining notes are on the crystal's structure and ground state.", "In its magnetic order, a distortion shifts atoms by up to 0.01 Å, which is averaged out in the structure that is given."]}, "run_times": {"this_property": ["r²SCAN single point with electric field gradients, 2 runs (10 atoms, spin-polarised): 52 s (968 k-points) and 63 s (1,950 k-points) on 16 vCPUs (AMD EPYC).", "r²SCAN single point (10 atoms, 432 k-points, spin-polarised): 27 s on 16 vCPUs (AMD EPYC).", "Together these used 38 vCPU-minutes."]}}